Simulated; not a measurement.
{"material": "amorphous Al₀.₆Zr₀.₄O₁.₇ on 4H-SiC", "family": "amorphous insulators on GaN and silicon carbide", "design": {"channel": "4H-SiC", "host": "Al", "guest": "Zr", "share": 0.4, "nitrogen": 0}, "what": "one periodic stack of amorphous Al₀.₆Zr₀.₄O₁.₇ and 4H-SiC(0001), with two interfaces", "formula": "Al24Zr16C120H24O80Si120", "method": "Quenched from the melt with the learned potential PET-MAD, and partly relaxed in r²SCAN with the channel's inner planes held. The barriers use this stack's line-up, HSE06 edges for the channel, and dielectric-dependent PBE0 edges for the vibrating glass. The channel is two mirrored halves, whose backs are capped with hydrogen and face each other across a gap.", "check_against_measurements": {"summary": "Barriers for holes were compared with 18 photoemission values from three groups, mostly of simple oxides on GaN. A change of insulator within one group's values was 0.63 eV off, against 1.03 eV for predicting no change, but among the metal oxides alone it was hardly better than predicting no change. Barriers for electrons failed the same check (1.6 eV off, no better than no change), and oxynitrides, the interface's own dipole and the other properties are unchecked.", "properties": {"barrier for holes": {"bar": "missed, with an error in a change of 0.63 eV, where 0.5 was allowed and predicting no change gives 1.03", "least_change_taken_as_resolved": "0.65 eV"}}, "failed": {"barrier for electrons": "an error in a change of 1.63 eV, against a bar of 0.50 and 1.60 for predicting no change"}}, "known_limit": "Against 12 measured cases on GaN and SiC, ten of this method's conduction edges were within about 0.8 eV, as often high as low. MgO's was about 3 eV too low, and that of an oxide of Al and Ti 1.5 eV too high. So a change in the barrier for electrons between insulators was no better than predicting none.", "caveats": ["By our own rule, a cell is partly crystallised if its cations' strongest Bragg peak is over half a perfect crystal's. Glassy ones have 0.15 to 0.4 of it, and some lie between.", "The hybrid's gaps of these glasses can miss those of real films by about 2 eV either way. Silica's is 9.9 eV against a measured 8.9 (Afanas'ev and Stesmans, 2000), and MgO's barriers on GaN are 2.3 eV for holes and 0.1 for electrons, against a measured 1.2 and 2.8 (Supardan and colleagues, 2019)."], "against_photoemission": "This very pair wasn't compared. In the check's Al₂O₃ on 4H-SiC, the insulator's conduction edge over the channel's valence edge is 0.82 eV below one group's measured value, and the barrier for holes is 0.71 eV above one group's measured value. This design may miss by another amount.", "quench_ps": 13.8, "partly_crystallised": false, "strongest_bragg_peak_of_the_cations": 0.328, "barriers_ev": {"electrons": 1.607, "holes": 1.893}, "r2scan_gap_at_one_k_point_ev": 2.655, "largest_force_left_ev_angstrom": 0.112, "structure_from_learned_potential": {"lattice_angstrom": [[9.228, 5.328, 0.0], [-9.228, 5.328, 0.0], [0.0, 0.0, 44.931]], "sites_fractional": [["Si", 0.0047, 0.5018, 0.6105], ["Si", 0.1712, 0.8356, 0.6112], ["Si", 0.0032, 0.0037, 0.6102], ["Si", 0.169, 0.3369, 0.6099], ["Si", 0.333, 0.6672, 0.6099], ["Si", 0.3358, 0.1688, 0.6095], ["Si", 0.5012, 0.5033, 0.6103], ["Si", 0.6656, 0.8332, 0.6089], ["Si", 0.5006, 0.0024, 0.6091], ["Si", 0.6685, 0.3332, 0.6095], ["Si", 0.8376, 0.6782, 0.6131], ["Si", 0.8318, 0.1619, 0.6097], ["C", 0.1681, 0.6678, 0.5962], ["C", 0.3347, 0.0023, 0.5958], ["C", 0.1697, 0.1709, 0.5963], ["C", 0.3347, 0.5025, 0.5957], ["C", 0.4984, 0.8342, 0.5959], ["C", 0.5025, 0.3367, 0.5963], ["C", 0.6679, 0.6676, 0.5964], ["C", 0.8335, 0.9984, 0.5955], ["C", 0.6678, 0.1669, 0.5951], ["C", 0.8365, 0.5052, 0.5985], ["C", 0.0049, 0.8367, 0.5967], ["C", 0.9996, 0.3323, 0.5965], ["Si", 0.1667, 0.6668, 0.5541], ["Si", 0.3332, 0.0003, 0.5539], ["Si", 0.1671, 0.1673, 0.5541], ["Si", 0.3336, 0.5005, 0.5538], ["Si", 0.4994, 0.8333, 0.5538], ["Si", 0.5004, 0.3341, 0.554], ["Si", 0.6672, 0.6667, 0.5542], ["Si", 0.8333, 0.9995, 0.5538], ["Si", 0.6667, 0.1665, 0.5536], ["Si", 0.8341, 0.5016, 0.5549], ["Si", 0.0007, 0.8336, 0.5546], ["Si", 0.9998, 0.333, 0.5541], ["C", 0.1667, 0.5, 0.54], ["C", 0.3333, 0.8333, 0.54], ["C", 0.1667, 1.0, 0.54], ["C", 0.3333, 0.3333, 0.54], ["C", 0.5, 0.6667, 0.54], ["C", 0.5, 0.1667, 0.54], ["C", 0.6667, 0.5, 0.54], ["C", 0.8333, 0.8333, 0.54], ["C", 0.6667, 1.0, 0.54], ["C", 0.8333, 0.3333, 0.54], ["C", 0.0, 0.6667, 0.54], ["C", 0.0, 0.1667, 0.54], ["Si", 0.1667, 0.5, 0.4978], ["Si", 0.3333, 0.8333, 0.4978], ["Si", 0.1667, 1.0, 0.4978], ["Si", 0.3333, 0.3333, 0.4978], ["Si", 0.5, 0.6667, 0.4978], ["Si", 0.5, 0.1667, 0.4978], ["Si", 0.6667, 0.5, 0.4978], ["Si", 0.8333, 0.8333, 0.4978], ["Si", 0.6667, 1.0, 0.4978], ["Si", 0.8333, 0.3333, 0.4978], ["Si", 0.0, 0.6667, 0.4978], ["Si", 0.0, 0.1667, 0.4978], ["C", 0.1667, 0.6667, 0.4838], ["C", 0.3333, 0.0, 0.4838], ["C", 0.1667, 0.1667, 0.4838], ["C", 0.3333, 0.5, 0.4838], ["C", 0.5, 0.8333, 0.4838], ["C", 0.5, 0.3333, 0.4838], ["C", 0.6667, 0.6667, 0.4838], ["C", 0.8333, 0.0, 0.4838], ["C", 0.6667, 0.1667, 0.4838], ["C", 0.8333, 0.5, 0.4838], ["C", 0.0, 0.8333, 0.4838], ["C", 0.0, 0.3333, 0.4838], ["Si", 0.1667, 0.6667, 0.4418], ["Si", 0.3333, 0.0, 0.4418], ["Si", 0.1667, 0.1667, 0.4418], ["Si", 0.3333, 0.5, 0.4418], ["Si", 0.5, 0.8333, 0.4418], ["Si", 0.5, 0.3333, 0.4418], ["Si", 0.6667, 0.6667, 0.4418], ["Si", 0.8333, 0.0, 0.4418], ["Si", 0.6667, 0.1667, 0.4418], ["Si", 0.8333, 0.5, 0.4418], ["Si", 0.0, 0.8333, 0.4418], ["Si", 0.0, 0.3333, 0.4418], ["C", 1.0, 0.5, 0.4279], ["C", 0.1667, 0.8333, 0.4279], ["C", 0.0, 0.0, 0.4279], ["C", 0.1667, 0.3333, 0.4279], ["C", 0.3333, 0.6667, 0.4279], ["C", 0.3333, 0.1667, 0.4279], ["C", 0.5, 0.5, 0.4279], ["C", 0.6667, 0.8333, 0.4279], ["C", 0.5, 1.0, 0.4279], ["C", 0.6667, 0.3333, 0.4279], ["C", 0.8333, 0.6667, 0.4279], ["C", 0.8333, 0.1667, 0.4279], ["Si", 1.0, 0.5, 0.3858], ["Si", 0.1667, 0.8333, 0.3858], ["Si", 0.0, 0.0, 0.3858], ["Si", 0.1667, 0.3333, 0.3858], ["Si", 0.3333, 0.6667, 0.3858], ["Si", 0.3333, 0.1667, 0.3858], ["Si", 0.5, 0.5, 0.3858], ["Si", 0.6667, 0.8333, 0.3858], ["Si", 0.5, 1.0, 0.3858], ["Si", 0.6667, 0.3333, 0.3858], ["Si", 0.8333, 0.6667, 0.3858], ["Si", 0.8333, 0.1667, 0.3858], ["C", 0.1667, 0.6667, 0.3717], ["C", 0.3333, 0.0, 0.3717], ["C", 0.1667, 0.1667, 0.3717], ["C", 0.3333, 0.5, 0.3717], ["C", 0.5, 0.8333, 0.3717], ["C", 0.5, 0.3333, 0.3717], ["C", 0.6667, 0.6667, 0.3717], ["C", 0.8333, 0.0, 0.3717], ["C", 0.6667, 0.1667, 0.3717], ["C", 0.8333, 0.5, 0.3717], ["C", 0.0, 0.8333, 0.3717], ["C", 0.0, 0.3333, 0.3717], ["H", 0.1667, 0.6667, 0.3479], ["H", 0.3333, 0.0, 0.3479], ["H", 0.1667, 0.1667, 0.3479], ["H", 0.3333, 0.5, 0.3479], ["H", 0.5, 0.8333, 0.3479], ["H", 0.5, 0.3333, 0.3479], ["H", 0.6667, 0.6667, 0.3479], ["H", 0.8333, 0.0, 0.3479], ["H", 0.6667, 0.1667, 0.3479], ["H", 0.8333, 0.5, 0.3479], ["H", 0.0, 0.8333, 0.3479], ["H", 0.0, 0.3333, 0.3479], ["Si", 0.999, 0.5037, 0.0013], ["Si", 0.1708, 0.839, 0.998], ["Si", 0.0007, 0.0112, 0.9974], ["Si", 0.1679, 0.3392, 0.0012], ["Si", 0.3346, 0.6765, 0.0012], ["Si", 0.3312, 0.1705, 0.9987], ["Si", 0.5053, 0.5076, 0.0032], ["Si", 0.6691, 0.842, 0.0001], ["Si", 0.5006, 0.013, 0.9998], ["Si", 0.6661, 0.3397, 0.0014], ["Si", 0.8327, 0.6701, 0.9991], ["Si", 0.8308, 0.1753, 0.0], ["C", 0.167, 0.6724, 0.0139], ["C", 0.3319, 0.0053, 0.0137], ["C", 0.1673, 0.1722, 0.0135], ["C", 0.3357, 0.5081, 0.0141], ["C", 0.5007, 0.8425, 0.0132], ["C", 0.4977, 0.3364, 0.0145], ["C", 0.6697, 0.6747, 0.0148], ["C", 0.8352, 0.0086, 0.0135], ["C", 0.6666, 0.1737, 0.0149], ["C", 0.8334, 0.5051, 0.0148], ["C", 0.0019, 0.8404, 0.0109], ["C", 0.0008, 0.3369, 0.0142], ["Si", 0.1668, 0.6682, 0.0561], ["Si", 0.3328, 0.0008, 0.0558], ["Si", 0.1664, 0.1669, 0.0558], ["Si", 0.3336, 0.5014, 0.0566], ["Si", 0.5002, 0.8352, 0.0559], ["Si", 0.4993, 0.3331, 0.0564], ["Si", 0.6678, 0.6684, 0.0564], ["Si", 0.8341, 0.0016, 0.0557], ["Si", 0.6667, 0.1676, 0.0564], ["Si", 0.8333, 0.5009, 0.0563], ["Si", 0.0005, 0.8349, 0.0547], ["Si", 0.9997, 0.3332, 0.0563], ["C", 0.1667, 0.5, 0.0699], ["C", 0.3333, 0.8333, 0.0699], ["C", 0.1667, 1.0, 0.0699], ["C", 0.3333, 0.3333, 0.0699], ["C", 0.5, 0.6667, 0.0699], ["C", 0.5, 0.1667, 0.0699], ["C", 0.6667, 0.5, 0.0699], ["C", 0.8333, 0.8333, 0.0699], ["C", 0.6667, 1.0, 0.0699], ["C", 0.8333, 0.3333, 0.0699], ["C", 0.0, 0.6667, 0.0699], ["C", 0.0, 0.1667, 0.0699], ["Si", 0.1667, 0.5, 0.1121], ["Si", 0.3333, 0.8333, 0.1121], ["Si", 0.1667, 1.0, 0.1121], ["Si", 0.3333, 0.3333, 0.1121], ["Si", 0.5, 0.6667, 0.1121], ["Si", 0.5, 0.1667, 0.1121], ["Si", 0.6667, 0.5, 0.1121], ["Si", 0.8333, 0.8333, 0.1121], ["Si", 0.6667, 1.0, 0.1121], ["Si", 0.8333, 0.3333, 0.1121], ["Si", 0.0, 0.6667, 0.1121], ["Si", 0.0, 0.1667, 0.1121], ["C", 0.1667, 0.6667, 0.1261], ["C", 0.3333, 0.0, 0.1261], ["C", 0.1667, 0.1667, 0.1261], ["C", 0.3333, 0.5, 0.1261], ["C", 0.5, 0.8333, 0.1261], ["C", 0.5, 0.3333, 0.1261], ["C", 0.6667, 0.6667, 0.1261], ["C", 0.8333, 0.0, 0.1261], ["C", 0.6667, 0.1667, 0.1261], ["C", 0.8333, 0.5, 0.1261], ["C", 0.0, 0.8333, 0.1261], ["C", 0.0, 0.3333, 0.1261], ["Si", 0.1667, 0.6667, 0.1681], ["Si", 0.3333, 0.0, 0.1681], ["Si", 0.1667, 0.1667, 0.1681], ["Si", 0.3333, 0.5, 0.1681], ["Si", 0.5, 0.8333, 0.1681], ["Si", 0.5, 0.3333, 0.1681], ["Si", 0.6667, 0.6667, 0.1681], ["Si", 0.8333, 0.0, 0.1681], ["Si", 0.6667, 0.1667, 0.1681], ["Si", 0.8333, 0.5, 0.1681], ["Si", 0.0, 0.8333, 0.1681], ["Si", 0.0, 0.3333, 0.1681], ["C", 1.0, 0.5, 0.182], ["C", 0.1667, 0.8333, 0.182], ["C", 0.0, 0.0, 0.182], ["C", 0.1667, 0.3333, 0.182], ["C", 0.3333, 0.6667, 0.182], ["C", 0.3333, 0.1667, 0.182], ["C", 0.5, 0.5, 0.182], ["C", 0.6667, 0.8333, 0.182], ["C", 0.5, 1.0, 0.182], ["C", 0.6667, 0.3333, 0.182], ["C", 0.8333, 0.6667, 0.182], ["C", 0.8333, 0.1667, 0.182], ["Si", 1.0, 0.5, 0.2242], ["Si", 0.1667, 0.8333, 0.2242], ["Si", 0.0, 0.0, 0.2242], ["Si", 0.1667, 0.3333, 0.2242], ["Si", 0.3333, 0.6667, 0.2242], ["Si", 0.3333, 0.1667, 0.2242], ["Si", 0.5, 0.5, 0.2242], ["Si", 0.6667, 0.8333, 0.2242], ["Si", 0.5, 1.0, 0.2242], ["Si", 0.6667, 0.3333, 0.2242], ["Si", 0.8333, 0.6667, 0.2242], ["Si", 0.8333, 0.1667, 0.2242], ["C", 0.1667, 0.6667, 0.2382], ["C", 0.3333, 0.0, 0.2382], ["C", 0.1667, 0.1667, 0.2382], ["C", 0.3333, 0.5, 0.2382], ["C", 0.5, 0.8333, 0.2382], ["C", 0.5, 0.3333, 0.2382], ["C", 0.6667, 0.6667, 0.2382], ["C", 0.8333, 0.0, 0.2382], ["C", 0.6667, 0.1667, 0.2382], ["C", 0.8333, 0.5, 0.2382], ["C", 0.0, 0.8333, 0.2382], ["C", 0.0, 0.3333, 0.2382], ["H", 0.1667, 0.6667, 0.262], ["H", 0.3333, 0.0, 0.262], ["H", 0.1667, 0.1667, 0.262], ["H", 0.3333, 0.5, 0.262], ["H", 0.5, 0.8333, 0.262], ["H", 0.5, 0.3333, 0.262], ["H", 0.6667, 0.6667, 0.262], ["H", 0.8333, 0.0, 0.262], ["H", 0.6667, 0.1667, 0.262], ["H", 0.8333, 0.5, 0.262], ["H", 0.0, 0.8333, 0.262], ["H", 0.0, 0.3333, 0.262], ["O", 0.8414, 0.7105, 0.6485], ["O", 0.8023, 0.9434, 0.6931], ["O", 0.3379, 0.452, 0.9168], ["O", 0.9533, 0.4196, 0.7496], ["O", 0.632, 0.6566, 0.6985], ["O", 0.3945, 0.0399, 0.6978], ["O", 0.1596, 0.0272, 0.8428], ["O", 0.8155, 0.1893, 0.9636], ["O", 0.6741, 0.0477, 0.9166], ["Zr", 0.9797, 0.3938, 0.9279], ["Al", 0.2442, 0.7362, 0.9356], ["O", 0.0037, 0.0124, 0.6458], ["Zr", 0.6419, 0.8415, 0.835], ["O", 0.5166, 0.1725, 0.9155], ["O", 0.1931, 0.6518, 0.7014], ["Al", 0.355, 0.5188, 0.9518], ["O", 0.3199, 0.1618, 0.9621], ["Al", 0.4886, 0.816, 0.7644], ["Zr", 0.8419, 0.3371, 0.6756], ["O", 0.504, 0.0456, 0.9641], ["O", 0.5013, 0.3015, 0.6907], ["O", 0.6216, 0.4846, 0.9092], ["Al", 0.2591, 0.9381, 0.8333], ["Zr", 0.9903, 0.0115, 0.8181], ["Al", 0.2444, 0.9195, 0.7657], ["O", 0.028, 0.8901, 0.6989], ["O", 0.8173, 0.1469, 0.6459], ["O", 0.5969, 0.2732, 0.7437], ["O", 0.0003, 0.4996, 0.9658], ["Al", 0.6632, 0.5018, 0.9464], ["O", 0.1708, 0.564, 0.7988], ["Al", 0.1248, 0.4139, 0.8248], ["O", 0.7944, 0.422, 0.8134], ["O", 0.1616, 0.2173, 0.7079], ["Al", 0.3837, 0.5145, 0.7306], ["O", 0.3784, 0.0367, 0.8621], ["O", 0.1909, 0.3598, 0.9642], ["O", 0.5068, 0.6825, 0.7449], ["Al", 0.6849, 0.993, 0.6717], ["O", 0.6691, 0.2416, 0.8648], ["O", 0.8032, 0.837, 0.9083], ["O", 0.9538, 0.1467, 0.7477], ["Al", 0.7951, 0.0636, 0.7697], ["O", 0.8475, 0.8807, 0.8497], ["O", 0.65, 0.949, 0.7473], ["Zr", 0.9564, 0.6087, 0.8357], ["O", 0.9126, 0.7289, 0.8089], ["O", 0.773, 0.5618, 0.7573], ["O", 0.508, 0.5112, 0.9656], ["Al", 0.5105, 0.6705, 0.6696], ["O", 0.4901, 0.5099, 0.6471], ["Al", 0.2881, 0.1378, 0.8721], ["O", 0.8678, 0.6327, 0.8706], ["O", 0.335, 0.6679, 0.963], ["Zr", 0.3249, 0.8436, 0.6805], ["O", 0.2146, 0.2556, 0.8802], ["Zr", 0.8136, 0.9869, 0.9329], ["Zr", 0.5277, 0.0031, 0.8817], ["Al", 0.9045, 0.7498, 0.7699], ["O", 0.9897, 0.2051, 0.9179], ["O", 0.0281, 0.3652, 0.6943], ["O", 0.2956, 0.5165, 0.8432], ["O", 0.464, 0.3139, 0.8679], ["Zr", 0.1801, 0.2144, 0.9252], ["O", 0.1831, 0.749, 0.8391], ["Al", 0.0656, 0.3035, 0.7273], ["O", 0.7846, 0.9511, 0.7997], ["O", 0.0206, 0.4936, 0.6471], ["O", 0.1419, 0.5795, 0.9151], ["O", 0.2321, 0.0661, 0.9103], ["Al", 0.7846, 0.7356, 0.8765], ["O", 0.3493, 0.1779, 0.6462], ["Al", 0.9049, 0.8715, 0.671], ["O", 0.6495, 0.8292, 0.6454], ["Zr", 0.0469, 0.0134, 0.7317], ["O", 0.4378, 0.387, 0.7329], ["O", 0.8094, 0.6472, 0.9636], ["O", 0.2641, 0.066, 0.7434], ["O", 0.8091, 0.4729, 0.6984], ["O", 0.3435, 0.5158, 0.6911], ["Al", 0.1748, 0.5113, 0.6722], ["O", 0.3309, 0.6612, 0.6476], ["Al", 0.6193, 0.332, 0.8916], ["O", 0.0448, 0.9646, 0.7785], ["Al", 0.681, 0.8199, 0.7231], ["O", 0.3324, 0.8173, 0.7529], ["O", 0.7047, 0.0356, 0.8523], ["Al", 0.3164, 0.6941, 0.8282], ["O", 0.4734, 0.774, 0.8028], ["Zr", 0.7681, 0.3686, 0.7695], ["O", 0.6655, 0.3121, 0.6457], ["O", 0.7856, 0.35, 0.9166], ["Al", 0.5221, 0.1649, 0.6693], ["Al", 0.3528, 0.0386, 0.9359], ["O", 0.0714, 0.7534, 0.758], ["O", 0.6752, 0.1483, 0.6891], ["Al", 0.4271, 0.1929, 0.7257], ["Zr", 0.1437, 0.6074, 0.7503], ["O", 0.3297, 0.9767, 0.7988], ["O", 0.1839, 0.354, 0.6468], ["O", 0.0238, 0.223, 0.8198], ["O", 0.8315, 0.8289, 0.7444], ["O", 0.0022, 0.0383, 0.9612], ["Zr", 0.4126, 0.4668, 0.8747], ["O", 0.2121, 0.4539, 0.7452], ["O", 0.3614, 0.8906, 0.9157], ["O", 0.9911, 0.4237, 0.8476], ["O", 0.1947, 0.8351, 0.647], ["O", 0.1998, 0.841, 0.9615], ["Zr", 0.6598, 0.4974, 0.7177], ["Zr", 0.8041, 0.2447, 0.8344], ["O", 0.6556, 0.3433, 0.9647], ["O", 0.6765, 0.8524, 0.9644], ["O", 0.5005, 0.0065, 0.6463], ["O", 0.5167, 0.8321, 0.6894], ["Zr", 0.3156, 0.3128, 0.6753], ["Al", 0.6602, 0.1849, 0.9405], ["O", 0.7575, 0.1852, 0.7894], ["O", 0.4518, 0.8107, 0.8577], ["O", 0.6008, 0.656, 0.8616]]}, "structure_after_r2scan": {"lattice_angstrom": [[9.228, 5.328, 0.0], [-9.228, 5.328, 0.0], [0.0, 0.0, 44.931]], "sites_fractional": [["Si", 0.002, 0.4962, 0.6106], ["Si", 0.1692, 0.8305, 0.611], ["Si", 0.0008, 0.9983, 0.6102], ["Si", 0.1668, 0.3321, 0.6095], ["Si", 0.3309, 0.6621, 0.6097], ["Si", 0.3341, 0.1636, 0.6089], ["Si", 0.4992, 0.4983, 0.6099], ["Si", 0.6635, 0.8283, 0.6087], ["Si", 0.4987, 0.9971, 0.6089], ["Si", 0.6661, 0.3277, 0.6097], ["Si", 0.8351, 0.6723, 0.6125], ["Si", 0.8296, 0.1568, 0.6097], ["C", 0.1657, 0.6628, 0.5963], ["C", 0.333, 0.9976, 0.5957], ["C", 0.1676, 0.1661, 0.5963], ["C", 0.3328, 0.4982, 0.5955], ["C", 0.4967, 0.8298, 0.5959], ["C", 0.5011, 0.3323, 0.5962], ["C", 0.666, 0.6634, 0.5961], ["C", 0.8319, 0.9942, 0.5955], ["C", 0.6661, 0.1626, 0.5952], ["C", 0.8342, 0.5002, 0.5987], ["C", 0.0032, 0.8323, 0.5966], ["C", 0.9976, 0.3279, 0.5965], ["Si", 0.1662, 0.6658, 0.5541], ["Si", 0.3329, 0.9994, 0.5538], ["Si", 0.1667, 0.1665, 0.554], ["Si", 0.3332, 0.4999, 0.5538], ["Si", 0.499, 0.8325, 0.5538], ["Si", 0.5004, 0.3335, 0.554], ["Si", 0.6668, 0.666, 0.5541], ["Si", 0.8329, 0.9987, 0.5538], ["Si", 0.6664, 0.1657, 0.5537], ["Si", 0.8337, 0.5006, 0.555], ["Si", 0.0006, 0.8329, 0.5545], ["Si", 0.9994, 0.3321, 0.5542], ["C", 0.1667, 0.5, 0.54], ["C", 0.3333, 0.8333, 0.54], ["C", 0.1667, 1.0, 0.54], ["C", 0.3333, 0.3333, 0.54], ["C", 0.5, 0.6667, 0.54], ["C", 0.5, 0.1667, 0.54], ["C", 0.6667, 0.5, 0.54], ["C", 0.8333, 0.8333, 0.54], ["C", 0.6667, 1.0, 0.54], ["C", 0.8333, 0.3333, 0.54], ["C", 0.0, 0.6667, 0.54], ["C", 0.0, 0.1667, 0.54], ["Si", 0.1667, 0.5, 0.4978], ["Si", 0.3333, 0.8333, 0.4978], ["Si", 0.1667, 1.0, 0.4978], ["Si", 0.3333, 0.3333, 0.4978], ["Si", 0.5, 0.6667, 0.4978], ["Si", 0.5, 0.1667, 0.4978], ["Si", 0.6667, 0.5, 0.4978], ["Si", 0.8333, 0.8333, 0.4978], ["Si", 0.6667, 1.0, 0.4978], ["Si", 0.8333, 0.3333, 0.4978], ["Si", 0.0, 0.6667, 0.4978], ["Si", 0.0, 0.1667, 0.4978], ["C", 0.1667, 0.6667, 0.4838], ["C", 0.3333, 0.0, 0.4838], ["C", 0.1667, 0.1667, 0.4838], ["C", 0.3333, 0.5, 0.4838], ["C", 0.5, 0.8333, 0.4838], ["C", 0.5, 0.3333, 0.4838], ["C", 0.6667, 0.6667, 0.4838], ["C", 0.8333, 0.0, 0.4838], ["C", 0.6667, 0.1667, 0.4838], ["C", 0.8333, 0.5, 0.4838], ["C", 0.0, 0.8333, 0.4838], ["C", 0.0, 0.3333, 0.4838], ["Si", 0.1667, 0.6667, 0.4418], ["Si", 0.3333, 0.0, 0.4418], ["Si", 0.1667, 0.1667, 0.4418], ["Si", 0.3333, 0.5, 0.4418], ["Si", 0.5, 0.8333, 0.4418], ["Si", 0.5, 0.3333, 0.4418], ["Si", 0.6667, 0.6667, 0.4418], ["Si", 0.8333, 0.0, 0.4418], ["Si", 0.6667, 0.1667, 0.4418], ["Si", 0.8333, 0.5, 0.4418], ["Si", 0.0, 0.8333, 0.4418], ["Si", 0.0, 0.3333, 0.4418], ["C", 1.0, 0.5, 0.4279], ["C", 0.1667, 0.8333, 0.4279], ["C", 0.0, 0.0, 0.4279], ["C", 0.1667, 0.3333, 0.4279], ["C", 0.3333, 0.6667, 0.4279], ["C", 0.3333, 0.1667, 0.4279], ["C", 0.5, 0.5, 0.4279], ["C", 0.6667, 0.8333, 0.4279], ["C", 0.5, 1.0, 0.4279], ["C", 0.6667, 0.3333, 0.4279], ["C", 0.8333, 0.6667, 0.4279], ["C", 0.8333, 0.1667, 0.4279], ["Si", 1.0, 0.5, 0.3858], ["Si", 0.1667, 0.8333, 0.3858], ["Si", 0.0, 0.0, 0.3858], ["Si", 0.1667, 0.3333, 0.3858], ["Si", 0.3333, 0.6667, 0.3858], ["Si", 0.3333, 0.1667, 0.3858], ["Si", 0.5, 0.5, 0.3858], ["Si", 0.6667, 0.8333, 0.3858], ["Si", 0.5, 1.0, 0.3858], ["Si", 0.6667, 0.3333, 0.3858], ["Si", 0.8333, 0.6667, 0.3858], ["Si", 0.8333, 0.1667, 0.3858], ["C", 0.1667, 0.6667, 0.3717], ["C", 0.3333, 0.0, 0.3717], ["C", 0.1667, 0.1667, 0.3717], ["C", 0.3333, 0.5, 0.3717], ["C", 0.5, 0.8333, 0.3717], ["C", 0.5, 0.3333, 0.3717], ["C", 0.6667, 0.6667, 0.3717], ["C", 0.8333, 0.0, 0.3717], ["C", 0.6667, 0.1667, 0.3717], ["C", 0.8333, 0.5, 0.3717], ["C", 0.0, 0.8333, 0.3717], ["C", 0.0, 0.3333, 0.3717], ["H", 0.1667, 0.6667, 0.3479], ["H", 0.3333, 0.0, 0.3479], ["H", 0.1667, 0.1667, 0.3479], ["H", 0.3333, 0.5, 0.3479], ["H", 0.5, 0.8333, 0.3479], ["H", 0.5, 0.3333, 0.3479], ["H", 0.6667, 0.6667, 0.3479], ["H", 0.8333, 0.0, 0.3479], ["H", 0.6667, 0.1667, 0.3479], ["H", 0.8333, 0.5, 0.3479], ["H", 0.0, 0.8333, 0.3479], ["H", 0.0, 0.3333, 0.3479], ["Si", 0.9983, 0.5003, 0.001], ["Si", 0.1706, 0.8349, 0.998], ["Si", 1.0, 0.0058, 0.9975], ["Si", 0.1663, 0.3346, 0.0012], ["Si", 0.334, 0.6714, 0.001], ["Si", 0.3307, 0.1663, 0.9987], ["Si", 0.5044, 0.5037, 0.0027], ["Si", 0.6683, 0.8375, 0.0], ["Si", 0.5002, 0.0079, 0.0], ["Si", 0.6656, 0.3356, 0.0011], ["Si", 0.8308, 0.6652, 0.9987], ["Si", 0.8304, 0.1711, 1.0], ["C", 0.1668, 0.6688, 0.0138], ["C", 0.3316, 0.0016, 0.0138], ["C", 0.1664, 0.1683, 0.0134], ["C", 0.3348, 0.5037, 0.014], ["C", 0.5001, 0.8382, 0.0132], ["C", 0.4976, 0.3333, 0.0142], ["C", 0.6686, 0.671, 0.0147], ["C", 0.8346, 0.0048, 0.0134], ["C", 0.6663, 0.17, 0.0148], ["C", 0.8329, 0.5016, 0.0146], ["C", 0.0011, 0.8359, 0.0106], ["C", 0.0, 0.3339, 0.0141], ["Si", 0.1667, 0.6675, 0.0559], ["Si", 0.3326, 0.0001, 0.0557], ["Si", 0.1663, 0.1663, 0.0557], ["Si", 0.3336, 0.5007, 0.0564], ["Si", 0.4999, 0.8344, 0.0558], ["Si", 0.4992, 0.3326, 0.0562], ["Si", 0.6676, 0.6677, 0.0563], ["Si", 0.834, 0.001, 0.0556], ["Si", 0.6666, 0.1672, 0.0563], ["Si", 0.8331, 0.5002, 0.0561], ["Si", 0.0002, 0.8338, 0.0547], ["Si", 0.9995, 0.3326, 0.0561], ["C", 0.1667, 0.5, 0.0699], ["C", 0.3333, 0.8333, 0.0699], ["C", 0.1667, 1.0, 0.0699], ["C", 0.3333, 0.3333, 0.0699], ["C", 0.5, 0.6667, 0.0699], ["C", 0.5, 0.1667, 0.0699], ["C", 0.6667, 0.5, 0.0699], ["C", 0.8333, 0.8333, 0.0699], ["C", 0.6667, 1.0, 0.0699], ["C", 0.8333, 0.3333, 0.0699], ["C", 0.0, 0.6667, 0.0699], ["C", 0.0, 0.1667, 0.0699], ["Si", 0.1667, 0.5, 0.1121], ["Si", 0.3333, 0.8333, 0.1121], ["Si", 0.1667, 1.0, 0.1121], ["Si", 0.3333, 0.3333, 0.1121], ["Si", 0.5, 0.6667, 0.1121], ["Si", 0.5, 0.1667, 0.1121], ["Si", 0.6667, 0.5, 0.1121], ["Si", 0.8333, 0.8333, 0.1121], ["Si", 0.6667, 1.0, 0.1121], ["Si", 0.8333, 0.3333, 0.1121], ["Si", 0.0, 0.6667, 0.1121], ["Si", 0.0, 0.1667, 0.1121], ["C", 0.1667, 0.6667, 0.1261], ["C", 0.3333, 0.0, 0.1261], ["C", 0.1667, 0.1667, 0.1261], ["C", 0.3333, 0.5, 0.1261], ["C", 0.5, 0.8333, 0.1261], ["C", 0.5, 0.3333, 0.1261], ["C", 0.6667, 0.6667, 0.1261], ["C", 0.8333, 0.0, 0.1261], ["C", 0.6667, 0.1667, 0.1261], ["C", 0.8333, 0.5, 0.1261], ["C", 0.0, 0.8333, 0.1261], ["C", 0.0, 0.3333, 0.1261], ["Si", 0.1667, 0.6667, 0.1681], ["Si", 0.3333, 0.0, 0.1681], ["Si", 0.1667, 0.1667, 0.1681], ["Si", 0.3333, 0.5, 0.1681], ["Si", 0.5, 0.8333, 0.1681], ["Si", 0.5, 0.3333, 0.1681], ["Si", 0.6667, 0.6667, 0.1681], ["Si", 0.8333, 0.0, 0.1681], ["Si", 0.6667, 0.1667, 0.1681], ["Si", 0.8333, 0.5, 0.1681], ["Si", 0.0, 0.8333, 0.1681], ["Si", 0.0, 0.3333, 0.1681], ["C", 1.0, 0.5, 0.182], ["C", 0.1667, 0.8333, 0.182], ["C", 0.0, 0.0, 0.182], ["C", 0.1667, 0.3333, 0.182], ["C", 0.3333, 0.6667, 0.182], ["C", 0.3333, 0.1667, 0.182], ["C", 0.5, 0.5, 0.182], ["C", 0.6667, 0.8333, 0.182], ["C", 0.5, 1.0, 0.182], ["C", 0.6667, 0.3333, 0.182], ["C", 0.8333, 0.6667, 0.182], ["C", 0.8333, 0.1667, 0.182], ["Si", 1.0, 0.5, 0.2242], ["Si", 0.1667, 0.8333, 0.2242], ["Si", 0.0, 0.0, 0.2242], ["Si", 0.1667, 0.3333, 0.2242], ["Si", 0.3333, 0.6667, 0.2242], ["Si", 0.3333, 0.1667, 0.2242], ["Si", 0.5, 0.5, 0.2242], ["Si", 0.6667, 0.8333, 0.2242], ["Si", 0.5, 1.0, 0.2242], ["Si", 0.6667, 0.3333, 0.2242], ["Si", 0.8333, 0.6667, 0.2242], ["Si", 0.8333, 0.1667, 0.2242], ["C", 0.1667, 0.6667, 0.2382], ["C", 0.3333, 0.0, 0.2382], ["C", 0.1667, 0.1667, 0.2382], ["C", 0.3333, 0.5, 0.2382], ["C", 0.5, 0.8333, 0.2382], ["C", 0.5, 0.3333, 0.2382], ["C", 0.6667, 0.6667, 0.2382], ["C", 0.8333, 0.0, 0.2382], ["C", 0.6667, 0.1667, 0.2382], ["C", 0.8333, 0.5, 0.2382], ["C", 0.0, 0.8333, 0.2382], ["C", 0.0, 0.3333, 0.2382], ["H", 0.1667, 0.6667, 0.262], ["H", 0.3333, 0.0, 0.262], ["H", 0.1667, 0.1667, 0.262], ["H", 0.3333, 0.5, 0.262], ["H", 0.5, 0.8333, 0.262], ["H", 0.5, 0.3333, 0.262], ["H", 0.6667, 0.6667, 0.262], ["H", 0.8333, 0.0, 0.262], ["H", 0.6667, 0.1667, 0.262], ["H", 0.8333, 0.5, 0.262], ["H", 0.0, 0.8333, 0.262], ["H", 0.0, 0.3333, 0.262], ["O", 0.8371, 0.7012, 0.6479], ["O", 0.7979, 0.9283, 0.6931], ["O", 0.3356, 0.4355, 0.9168], ["O", 0.9388, 0.4089, 0.7509], ["O", 0.6245, 0.6402, 0.6981], ["O", 0.3885, 0.0267, 0.6974], ["O", 0.1557, 0.0067, 0.8431], ["O", 0.8166, 0.1828, 0.9633], ["O", 0.6721, 0.0332, 0.9168], ["Zr", 0.9786, 0.3787, 0.9288], ["Al", 0.239, 0.7222, 0.936], ["O", 0.0008, 0.0035, 0.6459], ["Zr", 0.6357, 0.8191, 0.8349], ["O", 0.5139, 0.1568, 0.9156], ["O", 0.1866, 0.6359, 0.7008], ["Al", 0.3497, 0.5079, 0.9511], ["O", 0.3181, 0.1536, 0.962], ["Al", 0.4813, 0.7957, 0.7644], ["Zr", 0.8366, 0.3258, 0.6758], ["O", 0.5037, 0.0372, 0.9641], ["O", 0.4947, 0.2882, 0.6909], ["O", 0.6183, 0.4681, 0.9088], ["Al", 0.2543, 0.9163, 0.8336], ["Zr", 0.9851, 0.9891, 0.8186], ["Al", 0.2373, 0.8979, 0.7656], ["O", 0.0219, 0.8714, 0.6983], ["O", 0.8136, 0.1382, 0.646], ["O", 0.5865, 0.2534, 0.744], ["O", 0.0001, 0.4961, 0.9653], ["Al", 0.6592, 0.4927, 0.9462], ["O", 0.1654, 0.5409, 0.7987], ["Al", 0.1205, 0.391, 0.8245], ["O", 0.7859, 0.3981, 0.8151], ["O", 0.157, 0.1949, 0.7068], ["Al", 0.3743, 0.4953, 0.7305], ["O", 0.3731, 0.0145, 0.8625], ["O", 0.1861, 0.3512, 0.964], ["O", 0.4985, 0.6627, 0.7446], ["Al", 0.6808, 0.9804, 0.6717], ["O", 0.6628, 0.2178, 0.8653], ["O", 0.796, 0.8197, 0.908], ["O", 0.9474, 0.1264, 0.7468], ["Al", 0.7908, 0.0442, 0.7699], ["O", 0.841, 0.856, 0.8494], ["O", 0.6445, 0.9287, 0.7476], ["Zr", 0.9519, 0.5859, 0.8364], ["O", 0.9102, 0.7038, 0.8089], ["O", 0.7595, 0.5411, 0.759], ["O", 0.5047, 0.504, 0.9651], ["Al", 0.5051, 0.6582, 0.6694], ["O", 0.4859, 0.5006, 0.6466], ["Al", 0.2845, 0.1168, 0.8726], ["O", 0.864, 0.613, 0.8712], ["O", 0.3327, 0.6584, 0.9629], ["Zr", 0.3187, 0.8296, 0.6802], ["O", 0.2119, 0.2357, 0.8806], ["Zr", 0.8121, 0.973, 0.9326], ["Zr", 0.5248, 0.9842, 0.8819], ["Al", 0.8972, 0.7285, 0.7702], ["O", 0.9891, 0.1905, 0.9179], ["O", 0.0222, 0.3487, 0.6943], ["O", 0.2914, 0.4941, 0.8429], ["O", 0.4608, 0.293, 0.8677], ["Zr", 0.1791, 0.1987, 0.9259], ["O", 0.179, 0.727, 0.8389], ["Al", 0.0629, 0.2773, 0.7253], ["O", 0.7799, 0.9293, 0.7995], ["O", 0.0154, 0.4831, 0.6474], ["O", 0.1428, 0.5632, 0.9155], ["O", 0.2292, 0.0482, 0.9109], ["Al", 0.7777, 0.7136, 0.8769], ["O", 0.3468, 0.1689, 0.6456], ["Al", 0.9013, 0.8596, 0.6705], ["O", 0.6456, 0.8207, 0.6453], ["Zr", 0.0382, 0.9888, 0.7317], ["O", 0.4288, 0.3683, 0.7337], ["O", 0.8048, 0.6391, 0.9633], ["O", 0.2558, 0.0447, 0.7435], ["O", 0.8, 0.4591, 0.6988], ["O", 0.3376, 0.5007, 0.691], ["Al", 0.1692, 0.4973, 0.6719], ["O", 0.3276, 0.652, 0.6476], ["Al", 0.6168, 0.3141, 0.8916], ["O", 0.0341, 0.94, 0.7786], ["Al", 0.6744, 0.8022, 0.7228], ["O", 0.3245, 0.7958, 0.7528], ["O", 0.7005, 0.0136, 0.8523], ["Al", 0.3111, 0.671, 0.8283], ["O", 0.4673, 0.7521, 0.8026], ["Zr", 0.7533, 0.3473, 0.7711], ["O", 0.6612, 0.3026, 0.646], ["O", 0.7852, 0.3336, 0.9161], ["Al", 0.5179, 0.1526, 0.6694], ["Al", 0.3504, 0.0226, 0.9367], ["O", 0.0637, 0.7345, 0.757], ["O", 0.6711, 0.1359, 0.6892], ["Al", 0.4171, 0.1771, 0.7259], ["Zr", 0.1327, 0.5852, 0.7499], ["O", 0.3222, 0.9549, 0.7988], ["O", 0.1802, 0.346, 0.6466], ["O", 0.0186, 0.2001, 0.8194], ["O", 0.8243, 0.806, 0.7437], ["O", 0.0012, 0.0278, 0.961], ["Zr", 0.4087, 0.4453, 0.8748], ["O", 0.2, 0.4306, 0.7441], ["O", 0.3597, 0.8744, 0.916], ["O", 0.9877, 0.401, 0.8475], ["O", 0.192, 0.8273, 0.6468], ["O", 0.2017, 0.836, 0.9614], ["Zr", 0.6526, 0.4833, 0.7188], ["Zr", 0.7998, 0.2227, 0.8349], ["O", 0.6547, 0.3359, 0.9643], ["O", 0.6748, 0.8445, 0.9643], ["O", 0.4973, 0.9968, 0.6462], ["O", 0.5126, 0.8191, 0.6895], ["Zr", 0.312, 0.3, 0.6742], ["Al", 0.659, 0.1726, 0.9405], ["O", 0.7523, 0.1648, 0.7897], ["O", 0.4477, 0.7902, 0.8575], ["O", 0.5955, 0.6339, 0.8614]]}, "definitions": "The barrier for holes is the channel's valence edge less the insulator's, and that for electrons is the insulator's conduction edge less the channel's. By our own rule, the glass's valence edge passes over one filled level for every 20 anions, which in oxides usually puts it 0.2 to 0.7 eV under the highest, and with nitrogen can put it further. Its conduction edge passes over up to as many empty levels that are spread over fewer than ten atoms.", "run_times": ["r²SCAN and HSE06 on the channel's crystal (8 atoms): 8 s on 16 vCPUs (Intel Xeon).", "melt, quench and vibrations of the glass with PET-MAD, 6 runs (108 atoms): 985 to 3,198 s each on 4 vCPUs (AMD EPYC, Intel Xeon).", "r²SCAN relaxation of the glass in the DFT code, 6 runs (108 atoms): 69 to 282 s each on 16 vCPUs (AMD EPYC, Intel Xeon).", "levels of the glass in the DFT code, once with HSE06 and twice with dielectric-dependent PBE0, 6 runs (108 atoms): 236 to 320 s each on 16 vCPUs (AMD EPYC).", "melt and quench of the insulator on the channel with PET-MAD, 10 runs (288 atoms): 1,378 to 4,915 s each on 16 vCPUs (AMD EPYC, Intel Xeon).", "r²SCAN relaxation of the stack in the DFT code, 10 runs (384 atoms): 168 to 424 s each on 16 vCPUs (AMD EPYC, Intel Xeon)."]}